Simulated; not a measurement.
{"material": "amorphous SiO₂/largely crystalline HfO₂ with an oxide layer of 50% Al and 50% Po", "family": "dipole layers between amorphous silica and largely crystalline hafnia", "design": {"dopant": "Al", "codopant": "Po", "share": 50}, "added_cations_1e14_per_cm2": {"Al": 3.63, "Po": 3.63}, "method": "Learned potentials made this structure. NEP89 quenched the two films, and PET-MAD relaxed them, and then, with every mass set to 25 u, melted the middle of the stack at 5000 K, held it at 3200 K for 4.5 ps, cooled it to 1400 K in 9 ps and then to 100 K, and relaxed it. r²SCAN at 500 eV (PAW, Γ point, dipole correction) then relaxed it for up to 12 steps, towards 0.12 eV/Å. Atoms tagged 0 stayed where the potentials put them, and those tagged 2 moved as one body. The undoped stacks' and crystalline oxides' values were calculated beforehand in the DFT code, with the same PAW files. A threshold shift is the vacuum step of a blank, which is the same stack with a layer of HfO₂, less this stack's.", "check_against_measurements": "This method missed its check: for six elements, differences between mean shifts were 0.32 V off, where 0.25 was allowed and predicting no change gives 0.44. That supports a large change's direction, and not its size. The other quantities are unchecked. Measured with Al alone, in other stacks: +40 mV for each 10¹⁴/cm² (Suarez-Segovia et al., IEEE Electron Device Letters), and +0.12 V for 0.56 nm of its oxide (Zheng et al., IEEE Transactions on Electron Devices, 2022). No measured shift was compared for Po.", "limits": "There is no silicon channel, gate metal or fixed charge, and the layer was put at the interface by hand. The potentials have no explicit long-range electrostatics. PET-MAD's energies favour large dipoles more than r²SCAN's do, so it probably exaggerates differences between layers. The slab's free faces can set its gap. The melt's height is fixed by an assumed volume for each oxide, which the added thickness mostly repeats.", "note": "This is one small glass. Its step scatters from glass to glass by 0.6 to 1.2 V, depending on the layer, so only the mean of many is a prediction. A state's shares are as the DFT code divides it among the atoms, and another division would give other shares.", "zero_of_the_shifts": "The blank only adds HfO₂ to HfO₂, which should shift nothing, yet its vacuum step lies 0.26 ± 0.05 V from that of the stack with no layer, for an unknown cause. So the zero of these shifts is unsure by about that much, and those from the blank were mostly more negative than the measured ones.", "threshold_shift_of_all_cells_V": {"mean": -0.625, "standard_error": 0.078, "cells": 123, "mean_from_the_stack_with_no_layer": -0.358}, "r2SCAN": {"vacuum_step_hafnia_less_silica_eV": -0.629, "slab_gap_eV": 2.357, "highest_filled_state_shares": {"O": 0.95, "Si": 0.0, "Hf": 0.05, "Po": 0.0, "Al": 0.0}, "lowest_empty_state_shares": {"O": 0.45, "Si": 0.02, "Hf": 0.01, "Po": 0.51, "Al": 0.01}, "threshold_shift_V": -1.031, "largest_force_left_eV_per_angstrom": 0.13, "dopants": {"Al": {"effective_coordination_number": 3.94, "oxygen_bond_angstrom": 1.771, "share_of_its_oxygens_on_Si": 0.15, "share_of_its_oxygens_on_Hf": 0.54}, "Po": {"effective_coordination_number": 3.35, "oxygen_bond_angstrom": 2.037, "share_of_its_oxygens_on_Si": 0.31, "share_of_its_oxygens_on_Hf": 0.38}}, "Si_O_Si_bridges": 45, "oxygens_on_one_Si": 6, "O_O_bonds": 0}, "structure_from_the_learned_potentials": {"cell_angstrom": [10.5, 10.5, 29.0], "elements": "O O O O O O Si O O O O Si O Si O O O O O O Si Si O O O Si O O Si Si O O Si O O O Si Si O O O Si O Si O Si O O O O O Si Si Si O O Si Si O Si O Si O Si O O O Si O O O Si O Hf Hf O O Hf O Hf Hf O O Hf O O Hf O O O O O Hf Hf Hf O O O O O O Hf O Hf O O O Hf O Hf O Hf Hf Hf O O Hf O O O O O O Hf O O O O O O O O Hf O O O Hf Hf O O Hf Hf O O O O O O Po Al Al Po O Al O O O O O O Po Al O Po O O", "tags": "0111001010010010101010111001010000101100101101000110011100100100110111011222112211222222211111112221222212221112211111212111122211211221212221111111111111111111111111", "positions_angstrom": [[5.513, 0.102, 5.493], [9.534, 0.468, 9.526], [0.166, 6.971, 11.925], [6.118, 6.945, 10.248], [1.048, 9.253, 6.256], [4.401, 6.578, 8.381], [4.423, 3.377, 9.668], [0.268, 1.223, 5.452], [7.061, 4.034, 14.102], [9.171, 1.807, 7.438], [7.974, 6.078, 5.323], [2.753, 1.998, 13.97], [6.774, 4.021, 6.302], [9.333, 6.546, 8.065], [7.989, 1.15, 11.552], [2.059, 8.61, 8.57], [9.076, 9.065, 11.254], [5.366, 3.629, 8.383], [9.396, 6.876, 9.634], [2.837, 3.448, 8.943], [5.072, 7.707, 9.305], [8.251, 4.642, 6.102], [4.192, 4.436, 10.905], [8.119, 6.676, 11.88], [3.481, 1.352, 15.289], [6.03, 10.327, 8.507], [4.247, 4.987, 6.339], [6.373, 10.493, 10.048], [10.263, 1.562, 8.59], [2.554, 9.204, 10.0], [8.074, 7.434, 7.51], [4.642, 2.486, 6.084], [9.298, 1.867, 5.818], [9.106, 3.44, 5.38], [4.604, 5.621, 15.27], [2.879, 0.58, 5.992], [6.313, 1.112, 11.216], [0.776, 5.485, 11.938], [4.71, 0.629, 7.966], [7.489, 8.835, 5.397], [0.092, 0.634, 11.884], [4.408, 0.924, 6.376], [1.678, 9.013, 11.397], [1.656, 0.147, 11.709], [7.22, 0.104, 7.453], [3.174, 4.024, 12.108], [5.75, 8.758, 8.27], [9.016, 5.047, 7.491], [2.831, 7.26, 6.436], [2.097, 2.984, 11.371], [2.469, 0.364, 10.256], [1.318, 0.357, 6.372], [1.547, 7.996, 7.162], [1.552, 3.571, 9.945], [2.265, 5.288, 12.604], [0.991, 5.046, 10.366], [7.268, 7.373, 6.077], [4.265, 6.544, 6.759], [5.731, 0.723, 12.673], [5.257, 3.793, 6.771], [1.049, 0.831, 7.909], [6.527, 6.983, 11.81], [5.643, 7.14, 6.117], [7.098, 10.354, 5.841], [5.349, 2.252, 10.53], [4.011, 8.539, 10.211], [0.276, 7.023, 7.445], [9.25, 0.172, 11.067], [5.698, 6.018, 12.737], [0.233, 2.845, 9.402], [8.124, 0.929, 5.18], [9.328, 7.452, 11.142], [0.408, 4.973, 18.265], [0.415, 1.842, 23.39], [0.416, 7.097, 23.388], [5.668, 2.995, 23.811], [9.436, 10.028, 19.914], [4.082, 5.982, 19.729], [9.17, 8.247, 23.813], [9.167, 9.682, 22.284], [0.486, 0.895, 19.623], [5.642, 1.856, 19.673], [2.161, 8.245, 23.814], [7.415, 7.098, 23.393], [7.415, 0.593, 21.803], [3.915, 0.593, 21.801], [2.166, 4.431, 22.291], [5.666, 8.246, 23.82], [9.166, 5.804, 23.761], [5.715, 4.741, 20.176], [0.353, 2.337, 17.954], [2.118, 9.966, 20.161], [5.644, 8.735, 18.447], [3.167, 5.893, 16.453], [7.508, 1.147, 19.574], [4.048, 7.352, 18.024], [7.419, 3.319, 21.997], [3.916, 5.844, 21.806], [0.419, 5.836, 21.808], [0.399, 7.996, 18.657], [0.417, 3.31, 21.999], [3.915, 7.095, 23.392], [5.663, 0.555, 23.758], [2.165, 9.68, 22.283], [2.146, 4.649, 20.203], [0.416, 8.56, 21.99], [2.168, 5.802, 23.763], [5.667, 4.435, 22.287], [2.374, 1.974, 19.501], [4.037, 0.804, 19.764], [10.22, 4.573, 12.806], [5.665, 9.683, 22.289], [9.17, 4.433, 22.29], [7.351, 5.962, 19.628], [5.515, 9.432, 16.204], [1.243, 5.995, 15.131], [1.99, 3.66, 18.433], [5.328, 9.74, 20.194], [2.164, 2.992, 23.819], [1.074, 10.32, 17.789], [3.916, 3.318, 22.002], [7.267, 7.526, 17.852], [9.711, 3.922, 15.498], [2.298, 8.586, 18.594], [4.34, 9.227, 13.878], [9.165, 0.552, 23.757], [3.917, 8.566, 22.004], [0.415, 0.586, 21.805], [9.547, 7.347, 16.582], [9.089, 4.705, 20.151], [7.415, 5.845, 21.809], [7.975, 5.115, 17.786], [8.978, 8.706, 18.337], [9.166, 2.994, 23.816], [5.664, 5.804, 23.761], [7.276, 9.94, 18.573], [7.416, 1.849, 23.386], [0.332, 6.285, 19.785], [7.415, 8.567, 22.002], [2.164, 0.55, 23.755], [3.915, 1.845, 23.387], [9.213, 3.527, 18.425], [3.765, 3.116, 13.306], [9.345, 2.105, 19.998], [5.744, 7.231, 19.856], [7.227, 6.617, 15.104], [8.947, 7.229, 19.855], [2.13, 7.753, 16.639], [3.565, 9.798, 15.738], [6.094, 5.56, 14.363], [0.962, 4.244, 15.183], [0.145, 0.378, 16.052], [6.376, 8.554, 12.223], [0.584, 7.523, 15.759], [2.188, 4.045, 16.413], [2.302, 7.124, 19.953], [3.699, 4.812, 18.126], [0.656, 9.18, 15.028], [9.001, 10.1, 16.734], [1.352, 2.748, 14.276], [8.863, 3.328, 13.76], [8.023, 6.467, 16.602], [7.802, 2.265, 17.977], [6.307, 9.61, 13.917], [3.872, 10.034, 18.091], [2.436, 0.715, 12.996]]}, "structure_after_r2SCAN": {"cell_angstrom": [10.5, 10.5, 29.0], "elements": "O O O O O O Si O O O O Si O Si O O O O O O Si Si O O O Si O O Si Si O O Si O O O Si Si O O O Si O Si O Si O O O O O Si Si Si O O Si Si O Si O Si O Si O O O Si O O O Si O Hf Hf O O Hf O Hf Hf O O Hf O O Hf O O O O O Hf Hf Hf O O O O O O Hf O Hf O O O Hf O Hf O Hf Hf Hf O O Hf O O O O O O Hf O O O O O O O O Hf O O O Hf Hf O O Hf Hf O O O O O O Po Al Al Po O Al O O O O O O Po Al O Po O O", "tags": "0111001010010010101010111001010000101100101101000110011100100100110111011222112211222222211111112221222212221112211111212111122211211221212221111111111111111111111111", "positions_angstrom": [[5.513, 0.102, 5.493], [9.525, 0.492, 9.538], [0.137, 6.975, 11.906], [6.06, 6.959, 10.301], [1.048, 9.253, 6.256], [4.401, 6.578, 8.381], [4.415, 3.388, 9.669], [0.268, 1.223, 5.452], [7.153, 3.952, 13.991], [9.171, 1.807, 7.438], [7.974, 6.078, 5.323], [2.717, 2.01, 14.005], [6.774, 4.021, 6.302], [9.333, 6.546, 8.065], [7.955, 1.137, 11.572], [2.059, 8.61, 8.57], [9.04, 9.066, 11.226], [5.366, 3.629, 8.383], [9.363, 6.857, 9.636], [2.837, 3.448, 8.943], [5.056, 7.718, 9.313], [8.251, 4.642, 6.102], [4.16, 4.435, 10.916], [8.084, 6.696, 11.892], [3.422, 1.344, 15.311], [6.03, 10.327, 8.507], [4.247, 4.987, 6.339], [6.358, 10.504, 10.048], [10.263, 1.562, 8.59], [2.535, 9.222, 10.004], [8.074, 7.434, 7.51], [4.642, 2.486, 6.084], [9.298, 1.867, 5.818], [9.106, 3.44, 5.38], [4.722, 5.554, 15.358], [2.879, 0.58, 5.992], [6.286, 1.122, 11.214], [0.73, 5.483, 11.863], [4.71, 0.629, 7.966], [7.489, 8.835, 5.397], [0.055, 0.624, 11.903], [4.408, 0.924, 6.376], [1.669, 9.018, 11.407], [1.624, 0.152, 11.722], [7.22, 0.104, 7.453], [3.122, 4.025, 12.107], [5.75, 8.758, 8.27], [9.016, 5.047, 7.491], [2.831, 7.26, 6.436], [2.048, 3.001, 11.353], [2.426, 0.379, 10.262], [1.318, 0.357, 6.372], [1.547, 7.996, 7.162], [1.54, 3.591, 9.916], [2.187, 5.276, 12.593], [1.029, 5.092, 10.29], [7.268, 7.373, 6.077], [4.265, 6.544, 6.759], [5.654, 0.73, 12.649], [5.257, 3.793, 6.771], [1.049, 0.831, 7.909], [6.488, 6.978, 11.863], [5.643, 7.14, 6.117], [7.098, 10.354, 5.841], [5.347, 2.274, 10.523], [4.0, 8.578, 10.2], [0.276, 7.023, 7.445], [9.219, 0.173, 11.071], [5.704, 6.0, 12.813], [0.221, 2.865, 9.376], [8.124, 0.929, 5.18], [9.287, 7.451, 11.14], [0.512, 4.963, 18.339], [0.518, 1.83, 23.483], [0.518, 7.084, 23.481], [5.771, 2.983, 23.904], [9.554, 10.026, 19.95], [4.196, 5.968, 19.825], [9.272, 8.234, 23.906], [9.269, 9.669, 22.377], [0.587, 0.893, 19.738], [5.756, 1.83, 19.768], [2.263, 8.232, 23.907], [7.518, 7.086, 23.486], [7.518, 0.58, 21.896], [4.018, 0.58, 21.894], [2.268, 4.418, 22.384], [5.769, 8.234, 23.913], [9.269, 5.792, 23.854], [5.821, 4.738, 20.255], [0.438, 2.325, 18.019], [2.22, 9.951, 20.251], [5.746, 8.723, 18.509], [3.298, 5.893, 16.532], [7.619, 1.114, 19.67], [4.133, 7.33, 18.12], [7.522, 3.306, 22.089], [4.018, 5.831, 21.899], [0.521, 5.823, 21.901], [0.516, 7.945, 18.682], [0.52, 3.297, 22.092], [4.018, 7.082, 23.485], [5.765, 0.542, 23.851], [2.267, 9.667, 22.376], [2.229, 4.632, 20.282], [0.518, 8.547, 22.083], [2.271, 5.79, 23.855], [5.77, 4.423, 22.38], [2.483, 1.958, 19.561], [4.148, 0.791, 19.861], [10.082, 4.519, 12.528], [5.768, 9.671, 22.382], [9.272, 4.421, 22.383], [7.457, 5.956, 19.731], [5.525, 9.388, 16.238], [1.364, 6.022, 15.229], [2.099, 3.655, 18.517], [5.413, 9.715, 20.263], [2.266, 2.979, 23.912], [1.213, 10.329, 17.877], [4.019, 3.305, 22.095], [7.368, 7.513, 17.884], [9.768, 4.067, 15.471], [2.391, 8.572, 18.718], [4.244, 9.229, 13.961], [9.267, 0.54, 23.85], [4.019, 8.554, 22.096], [0.518, 0.573, 21.898], [9.646, 7.354, 16.619], [9.205, 4.713, 20.25], [7.517, 5.832, 21.902], [8.1, 5.104, 17.89], [9.072, 8.674, 18.394], [9.269, 2.982, 23.909], [5.766, 5.792, 23.854], [7.377, 9.91, 18.652], [7.519, 1.836, 23.479], [0.434, 6.261, 19.876], [7.518, 8.554, 22.095], [2.267, 0.537, 23.848], [4.017, 1.832, 23.48], [9.313, 3.509, 18.549], [3.71, 3.13, 13.313], [9.45, 2.104, 20.118], [5.857, 7.222, 19.919], [7.36, 6.467, 15.162], [9.048, 7.239, 19.926], [2.302, 7.823, 16.655], [3.565, 9.792, 15.881], [6.198, 5.469, 14.401], [1.044, 4.286, 15.308], [0.258, 0.407, 16.193], [6.334, 8.55, 12.291], [0.705, 7.564, 15.836], [2.297, 4.038, 16.485], [2.399, 7.112, 20.061], [3.792, 4.806, 18.212], [0.764, 9.24, 15.134], [9.113, 10.141, 16.834], [1.328, 2.805, 14.328], [8.994, 3.329, 13.78], [8.144, 6.419, 16.665], [7.923, 2.234, 18.073], [6.175, 9.658, 13.915], [3.966, 10.031, 18.163], [2.383, 0.752, 13.003]]}, "run_times": ["melt and quench of 2 cells with the learned potential PET-MAD, 64 runs (166 atoms): 2,505 to 5,119 s each on 4 vCPUs (AMD EPYC, Intel Xeon).", "r²SCAN relaxation, 127 runs (166 atoms): 404 to 3,787 s each on 16 vCPUs (AMD EPYC, Intel Xeon).", "HSE06 single point, 4 runs (166 atoms): 652 to 1,815 s each on 16 vCPUs (AMD EPYC, Intel Xeon)."]}